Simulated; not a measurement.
{"formula": "Mg14InAl", "space_group": "P4/mmm", "property": "Bader charges", "method": {"name": "r²SCAN, with Bader's analysis of the density", "program": "our DFT code", "known_error": "In our tests on over 100 crystals, our DFT code's and VASP's mean charges of an element differed by 0.01 e in the median, and by about 0.3 e at most, in perchlorates, where our DFT code's match a calculation with all the electrons."}, "notes": ["Sites are numbered by element in the order of the structure's list, and are given only where an element's atoms differ by 0.05 e or more.", "A Bader charge is not an oxidation state: in a salt it's usually smaller, and in an alloy it also counts how the atoms share the space.", "Our own script averages the atoms' charges, and gives any maximum of the density on a bond between two like atoms of a non-metal or metalloid to those atoms.", "Electrons between the atoms, as in an electride, count as an atom's unless the density has a maximum there."], "values": {"mean_charges_e": {"Mg": 0.53, "In": -3.4, "Al": -3.96}, "charges_of_unlike_sites_e": {"Mg1": -0.24, "Mg2": -0.18, "Mg3": 1.11, "Mg4": 0.35, "Mg5": 0.61}, "mean_basin_volumes_Å3": {"Mg": 17.1, "In": 55.4, "Al": 58.4}}, "structure": {"cell": {"a": 6.293, "c": 8.925}, "sites": [["Mg", "1a", 0, 0, 0], ["Mg", "1c", 0.5, 0.5, 0], ["Mg", "2e", 0, 0.5, 0.5], ["Mg", "2f", 0, 0.5, 0], ["Mg", "8r", 0.2528, 0.2528, 0.2569], ["In", "1b", 0, 0, 0.5], ["Al", "1d", 0.5, 0.5, 0.5]], "relaxed_in": "r²SCAN", "starting_structure": "a calculated one from the Alexandria database"}, "ground_state": {"method": "r²SCAN", "program": "our DFT code", "energy_above_hull_meV_per_atom": 18, "magnetic_order": "none"}, "run_times": {"this_property": ["Our DFT code, r²SCAN single point with Bader charges (16 atoms, 640 k-points): 18 s on 16 vCPUs (AMD EPYC)."]}}